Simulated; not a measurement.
{"formula": "K2FeGeTe4", "space_group": "I-42m", "property": "electric field gradients and quadrupole couplings", "method": {"name": "r²SCAN+rVV10", "program": "dft", "known_error": "In our tests on 74 crystals, none a known magnet or with a U, 83 quadrupole couplings lay typically 10% from the measured ones, but small ones can be far off, and in four salts with nearly degenerate d orbitals Fe's Mössbauer splittings were mostly 1.6 to 3 times too large."}, "notes": ["The gradients are for atoms at rest. Vzz is the tensor's principal value of largest size. A coupling is the size of eQVzz/h, for the isotope's tabulated quadrupole moment Q (Stone, IAEA, INDC(NDS)-0833, 2021).", "Spin–orbit coupling is left out, which can move the gradients at and beside Te. In our tests it moved some heavy elements' by next to nothing, and Bi's in Bi₂Se₃ by over half.", "The remaining notes are on the crystal's structure and ground state.", "r²SCAN+rVV10 can choose the wrong magnetic order, or give one to a crystal that really has none."], "caution": "Some of these results are doubtful; see the notes after them.", "structure": {"cell": {"a": 8.484, "c": 7.026}, "sites": [["K", "4c", 0, 0.5, 0], ["Fe", "2a", 0, 0, 0], ["Ge", "2b", 0, 0, 0.5], ["Te", "8i", 0.1644, 0.1644, 0.2526]], "relaxed_in": "r²SCAN+rVV10", "starting_structure": "a calculated one from the Alexandria database"}, "values": {"sites": {"K": {"Vzz_1e21_V_per_m2": 1.81, "asymmetry": 0.07, "Vzz_axis": "along c (towards a neighbouring K)", "isotope": "39K", "quadrupole_coupling_size_MHz": 2.64, "highest_NQR_line_MHz": 1.32}, "Fe": {"Vzz_1e21_V_per_m2": 12.5, "asymmetry": 0.62}, "Ge": {"Vzz_1e21_V_per_m2": -0.57, "asymmetry": 0.85, "isotope": "73Ge", "quadrupole_coupling_size_MHz": 2.68, "highest_NQR_line_MHz": 0.42}, "Te": {"Vzz_1e21_V_per_m2": 52.7, "asymmetry": 0.21}}}, "ground_state": {"method": "r²SCAN+rVV10", "program": "dft", "energy_above_hull_meV_per_atom": 20, "magnetic_order": "ferromagnetic"}, "notes_on_the_results": {"notes": ["The gradients are those of the magnetic state, whose order, uneven filling of the orbitals or slight distortion can give a site a gradient or an asymmetry that the structure's symmetry forbids. Where it makes a site's atoms differ, the largest is given. Vzz runs from +48.2 to +52.7 at Te. An NQR line leaves out the hyperfine field of that order, which would split it.", "Where the asymmetry is near 1, Vzz's sign and axis say little.", "The remaining notes are on the crystal's structure and ground state.", "A distortion to a lower symmetry shifts atoms by up to 0.02 Å, which is averaged out in the structure that is given.", "Calculated moments can open a gap as narrow as this crystal's in one that is really a metal, as r²SCAN's do in TaSe₂, though a real gap may also be wider."]}, "run_times": {"this_property": ["r²SCAN+rVV10 single point with electric field gradients (16 atoms, 180 k-points, spin-polarised): 2.2 min on 16 vCPUs (Intel Xeon)."]}}